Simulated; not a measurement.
{"formula": "Hg3GeO2F6", "space_group": "P-3m1", "property": "band gap", "method": {"name": "HSE06, without phonons or spin–orbit coupling, but for the values that name the coupling", "program": "dft", "known_error": "In our tests on 31 oxides and halides of Zn, Cd, Ga, In, Ge, Sn or Sb, HSE06's gap was nearly always narrower than the measured one, by 0.55 eV on average."}, "notes": ["The change that spin–orbit coupling makes to the gap is from HSE06 made self-consistent with it."], "values": {"band_gap_eV": 3.57, "gap_type": "indirect", "valence_top_at": "A", "conduction_bottom_at": "Γ", "least_direct_gap_eV": 3.7, "least_direct_gap_at": "Γ", "band_gap_with_spin_orbit_eV": 3.49, "gap_type_with_spin_orbit": "direct, or nearly so", "least_direct_gap_with_spin_orbit_eV": 3.49}, "structure": {"cell": {"a": 6.804, "c": 4.783}, "sites": [["Hg", "3e", 0.5, 0, 0], ["Ge", "1b", 0, 0, 0.5], ["O", "2d", "1/3", "2/3", 0.1221], ["F", "6i", 0.1261, 0.8739, 0.7138]], "relaxed_in": "r²SCAN+rVV10", "starting_structure": "a calculated one, made by putting other elements into a structure from the Materials Project or the Crystallography Open Database and relaxing it with the learned potential PET-OMat"}, "ground_state": {"method": "r²SCAN+rVV10", "program": "dft", "energy_above_hull_meV_per_atom": 0, "band_gap_eV": 2.36, "band_gap_with_spin_orbit_eV": 2.3, "magnetic_order": "none"}, "run_times": {"this_property": ["HSE06 single point with band energies (12 atoms, 60 k-points, bands at 3 k-points): 14 s on 16 vCPUs (AMD EPYC).", "HSE06 single point (12 atoms, 36 k-points): 11 s on 16 vCPUs (Intel Xeon).", "HSE06+SOC single point (12 atoms, 36 k-points): 78 s on 16 vCPUs (AMD EPYC).", "Together these used 27 vCPU-minutes."]}}